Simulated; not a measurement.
{"formula": "ZrTaFe2", "space_group": "Fm-3m", "property": "magnetic ground state among collinear orders", "method": {"name": "r²SCAN", "program": "dft", "known_error": "On metals of V to Ni other than oxides and halides in our tests, it told rightly whether a magnet has a net moment or is an antiferromagnet in 82 of 96, made strong magnets' net moments 14% too large on average, and gave moments to 13 of 22 that have no magnetic order. Its competing phases and elements may have used any of our builds. Put on one zero, their energies agreed within 0.13 meV per atom in nine of ten, but about one magnetic run in fifty ended in another state."}, "notes": ["The moments are spins alone, and a site's is that within a sphere whose radius is about 0.4 of its atom's shortest bond.", "The values with spin–orbit coupling rest on a further run, with no atom moved and the spins started along c. All the others leave it out.", "r²SCAN puts the magnetic metals Cr, Fe and Co too low in energy beside many of their compounds, so one that has been made can seem unstable, most of all where that element is among its competing phases.", "Plain r²SCAN's moments in the antiferromagnetic metals that we tested were about right where the measured ones are large, but 1 to 2 μB too high where those are about 2 μB or less. Plain r²SCAN also gives moments, small or large, to many metals that have no magnetic order."], "caution": "Some of these results are doubtful; see the notes after them.", "structure": {"cell": {"a": 6.239}, "sites": [["Zr", "4a", 0, 0, 0], ["Ta", "4b", 0.5, 0.5, 0.5], ["Fe", "8c", 0.25, 0.25, 0.25]], "relaxed_in": "r²SCAN", "starting_structure": "a calculated one from the Alexandria database"}, "values": {"magnetic_order": "antiferromagnetic", "kind_of_order_is_decided_in_this_method": true, "net_moment_μB_per_formula_unit": 0.0, "site_moments_μB": {"Fe": [1.56, -1.56]}, "with_spin_orbit": {"sizes_of_spin_moments_μB": {"Fe": 1.55}}, "without_it_on_the_same_k_points": {"sizes_of_spin_moments_μB": {"Fe": 1.56}}, "list_of_orders": [{"order": "the ground state's order (spins opposed in 1/3 of the Fe–Fe pairs at 3.12 Å)", "energy_meV_per_magnetic_atom": -2.5}, {"order": "parallel spins", "energy_meV_per_magnetic_atom": 0}, {"order": "spins opposed in 1/6 of the Fe–Fe pairs at 3.12 Å", "energy_meV_per_magnetic_atom": 16.8}, {"order": "spins opposed in 2/3 of the Fe–Fe pairs at 3.12 Å", "energy_meV_per_magnetic_atom": 80}, {"order": "spins opposed in all of the Fe–Fe pairs at 3.12 Å", "energy_meV_per_magnetic_atom": 145}]}, "ground_state": {"method": "r²SCAN", "program": "dft", "energy_above_hull_meV_per_atom": 137}, "notes_on_the_results": {"notes": ["By their coarse meshes of k-points, the list's energies can be several meV off.", "Spins are opposed in 1/3 of the Fe–Fe pairs at 3.12 Å and in 2/3 at 4.41 Å. The spins form alternating (100) layers, 3.1 Å apart.", "This is the lowest state found from 14 collinear starts. The list's distances and energies, per Fe, are from rougher runs with fewer k-points, on the structure relaxed from parallel spins. With the two compared states relaxed and with the full k-points, this state lies 9.9 meV per Fe below the state whose large Fe spins are parallel. The list leaves out further states, from +108 up.", "In its magnetic order, a distortion strains the crystal by up to 1.5%, which is averaged out in the structure that is given."]}}